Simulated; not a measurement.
{"formula": "Sc2Mg2AuCd3", "space_group": "P-4m2", "property": "Mössbauer parameters", "of": {"nucleus": "197Au"}, "method": {"name": "r²SCAN", "program": "dft", "known_error": "Those of linear gold(I) were 11 to 38% too small, and those of square-planar gold(III) up to 1.9 mm/s off, most of all where the measured one is near zero."}, "notes": ["Spin–orbit coupling is left out, which can move the gradients at and beside Au. In our tests it moved some heavy elements' by next to nothing, and Bi's in Bi₂Se₃ by over half.", "The line was fitted to shifts from −1.47 to +2.45 mm/s, so one outside that range may be further off."], "caution": "Some of these results are doubtful; see the notes after them.", "values": {"sites": {"Au": {"isomer_shift_mm_per_s": null, "quadrupole_splitting_mm_per_s": -0.08}}}, "structure": {"cell": {"a": 4.852, "c": 6.829}, "sites": [["Sc", "2g", 0, 0.5, 0.2385], ["Mg", "2g", 0, 0.5, 0.7564], ["Au", "1a", 0, 0, 0], ["Cd", "1b", 0.5, 0.5, 0], ["Cd", "1c", 0.5, 0.5, 0.5], ["Cd", "1d", 0, 0, 0.5]], "relaxed_in": "r²SCAN", "starting_structure": "a calculated one from the Open Quantum Materials Database"}, "ground_state": {"method": "r²SCAN", "program": "dft", "energy_above_hull_meV_per_atom": 0, "magnetic_order": "none"}, "notes_on_the_results": {"notes": ["The parameters are for atoms at rest. Velocities are for the γ ray of 77.3 keV. The splitting has the sign of eQVzz, for the ground level's tabulated quadrupole moment Q of +547 mb (Stone, IAEA, INDC(NDS)-0833, 2021).", "At Au the isomer shift comes out as +4.69 mm/s.", "At Au, a coarser mesh of k-points changes the quadrupole splitting by 0.07 mm/s.", "So its gradient, in 10²¹ V/m², isn't given as a value: Vzz = −0.75 along c and η = 0.", "By Löwdin's projections in the DFT code, Au's d orbitals hold 9.69 electrons, and dxy + dx²−y² − (dxz + dyz)/2 − dz² is 0.00, with z along the axis of Vzz. These counts move charge from anions to cations, so they compare only between sites with like neighbours, and to about 0.03 electron. A positive imbalance makes Vzz more positive, but uneven p orbitals, which aren't counted, often outweigh it.", "The isomer shift is against a source in Pt, from the density at the nucleus by a straight line that is fitted to the measured shifts of 12 sites. It misses those by nearly a fifth of their range, so the shift isn't given as a value."]}, "run_times": {"this_property": ["r²SCAN single point with electric field gradients (8 atoms, 2,592 k-points): 1.9 min on 4 vCPUs (Intel Xeon).", "r²SCAN single point with electric field gradients on a coarser k-mesh as a check (8 atoms, 1,210 k-points): 2.0 min on 4 vCPUs (Intel Xeon).", "r²SCAN single point (8 atoms, 500 k-points): 16 s on 4 vCPUs (AMD EPYC).", "Together these used 17 vCPU-minutes."]}}